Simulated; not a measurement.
{"formula": "CaSnN2", "space_group": "Pna2_1", "property": "Mössbauer parameters", "of": {"nucleus": "119Sn"}, "method": {"name": "r²SCAN", "program": "dft", "known_error": "In our tests its isomer shifts missed 27 measured ones by 0.12 mm/s on average, and its splittings were typically a quarter off, and too large for tin(II)."}, "notes": ["The parameters are for atoms at rest. Velocities are for the γ ray of 23.87 keV. The splitting has the sign of eQVzz, for the excited level's tabulated quadrupole moment Q of −132 mb (Stone, IAEA, INDC(NDS)-0833, 2021).", "The isomer shift is against CaSnO₃ or SnO₂, from the density at the nucleus by a straight line that is fitted to the measured shifts of 27 sites. How well it ranks similar crystals hasn't been tested.", "Spin–orbit coupling is left out, which can move the gradients at and beside Sn. In our tests it moved some heavy elements' by next to nothing, and Bi's in Bi₂Se₃ by over half.", "The remaining notes are on the crystal's structure and ground state.", "The gap in r²SCAN is typically 20 to 30% too narrow, by our tests."], "structure": {"cell": {"a": 6.11, "b": 7.708, "c": 5.603}, "sites": [["Ca", "4a", 0.0824, 0.1229, 0], ["Sn", "4a", 0.0695, 0.6271, 0.0167], ["N", "4a", 0.0487, 0.6031, 0.3849], ["N", "4a", 0.0997, 0.1471, 0.4303]], "relaxed_in": "r²SCAN", "starting_structure": "a calculated one from the Materials Project"}, "values": {"sites": {"Sn": {"isomer_shift_mm_per_s": 0.89, "quadrupole_splitting_mm_per_s": 0.19, "Vzz_1e21_V_per_m2": -2.13, "asymmetry": 0.8, "Vzz_axis": "at 23° to its shortest bond (to N)"}}}, "ground_state": {"method": "r²SCAN", "program": "dft", "energy_above_hull_meV_per_atom": 25, "magnetic_order": "none"}, "notes_on_the_results": {"notes": ["By Löwdin's projections, Sn's valence shell holds 0.96 s and 1.78 p electrons, of which the p orbital along the axis of Vzz holds 0.59 electrons, and the two across it 0.60 each on average. These counts move charge from anions to cations, so they compare only between sites with like neighbours, and to about 0.03 electron. In our tests an imbalance of under 0.2 electron followed the gradient poorly. In a few test crystals an s electron was worth about +3.6 mm/s of shift, and a p electron −0.4.", "The remaining notes are on the crystal's structure and ground state.", "The crystal lies 25 meV per atom above another structure of this formula, one from Alexandria in space group R-3m."]}, "run_times": {"this_property": ["r²SCAN single point with electric field gradients (16 atoms, 150 k-points): 25 s on 4 vCPUs (AMD EPYC).", "r²SCAN single point (16 atoms, 150 k-points): 31 s on 4 vCPUs (AMD EPYC).", "Together these used 3.7 vCPU-minutes."]}}